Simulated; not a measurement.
{"formula": "CaTa2Ir2", "space_group": "I4/mmm", "property": "electric field gradients and quadrupole couplings", "method": {"name": "r²SCAN", "program": "dft", "known_error": "These runs use's own PAW data, which differ from the ground state's."}, "notes": ["The gradients are for atoms at rest. Vzz is the tensor's principal value of largest size. A coupling is the size of eQVzz/h, for the isotope's tabulated quadrupole moment Q (Stone, IAEA, INDC(NDS)-0833, 2021).", "Spin–orbit coupling is left out, which can move the gradients at and beside Ta and Ir. In our tests it moved some heavy elements' by next to nothing, and Bi's in Bi₂Se₃ by over half."], "caution": "Some of these results are doubtful; see the notes after them.", "structure": {"cell": {"a": 4.429, "c": 10.483}, "sites": [["Ca", "2a", 0, 0, 0], ["Ta", "4d", 0, 0.5, 0.25], ["Ir", "4e", 0, 0, 0.3754]], "relaxed_in": "r²SCAN", "starting_structure": "a calculated one from the Open Quantum Materials Database"}, "values": {"sites": {"Ca": {"Vzz_1e21_V_per_m2": 1.27, "asymmetry": 0.0, "isotope": "43Ca", "quadrupole_coupling_size_MHz": 1.25, "highest_NQR_line_MHz": 0.268}, "Ta": {"Vzz_1e21_V_per_m2": 25.4, "asymmetry": 0.0, "isotope": "181Ta", "quadrupole_coupling_size_MHz": 1946, "highest_NQR_line_MHz": 417}, "Ir": {"Vzz_1e21_V_per_m2": -25.5, "asymmetry": 0.0, "Vzz_axis": "along c (towards a neighbouring Ir)", "isotope": "191Ir", "quadrupole_coupling_size_MHz": 504, "highest_NQR_line_MHz": 252}}}, "ground_state": {"method": "r²SCAN", "program": "dft", "energy_above_hull_meV_per_atom": 0, "magnetic_order": "none"}, "notes_on_the_results": {"notes": ["By Löwdin's projections in the DFT code, Ir's d orbitals hold 7.89 electrons, and dxy + dx²−y² − (dxz + dyz)/2 − dz² is −0.02, with z along the axis of Vzz. These counts move charge from anions to cations, so they compare only between sites with like neighbours, and to about 0.03 electron. A positive imbalance makes Vzz more positive, but uneven p orbitals, which aren't counted, often outweigh it.", "The gradient at Ir is less sure than the known error says.", "At Ca and Ta, a coarser mesh of k-points may change the gradient by up to a quarter, or by 0.04 × 10²¹ V/m² where it is small."]}, "run_times": {"this_property": ["r²SCAN single point with electric field gradients (5 atoms, 4,000 k-points): 79 s on 4 vCPUs (Intel Xeon).", "r²SCAN single point with electric field gradients on a coarser k-mesh as a check (5 atoms, 1,944 k-points): 44 s on 4 vCPUs (Intel Xeon).", "r²SCAN single point (5 atoms, 864 k-points): 13 s on 4 vCPUs (AMD EPYC).", "Together these used 9.1 vCPU-minutes."]}}